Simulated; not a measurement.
{"formula": "Ba2LuTaO6", "space_group": "Fm-3m", "property": "infrared spectrum", "method": {"name": "r²SCAN, from the harmonic vibrations at Γ and the Born charges", "program": "dft", "known_error": "In our tests of r²SCAN on 200 measured infrared and Raman lines of 41 crystals, half of the frequencies were within 1.6% and nine in ten within 7%, soft ones worst, but no intensity was compared with a measurement."}, "notes": ["By symmetry, the optical modes are A1g + Eg + 2T2g, seen in Raman spectra alone; 4T1u, seen in infrared spectra alone; and T1g + T2u, seen in neither.", "Only a few kinds of bond are examined in naming a mode's motion, so it may also stretch others.", "The lines are at their harmonic, transverse frequencies, and a negative one is imaginary. Stability away from Γ wasn't calculated. Intensities are areas, averaged over directions and for a mole of the formula as it's written. A relative one has the largest as 100, and is null where symmetry forbids the line. Only the main shares of the kinetic energy are given.", "The values leave out spin–orbit coupling.", "The remaining notes are on the crystal's structure and ground state.", "In a wide-gap oxide of Ti, V, Nb, Ta, Mo or W, the gap in r²SCAN is typically 0 to 15% below the measured edge of absorption, by our tests.", "With spin–orbit coupling a gap in r²SCAN is usually too narrow, so it needn't be nearer the real one than the gap without."], "caution": "Some of these results are doubtful; see the notes after them.", "structure": {"cell": {"a": 8.385}, "sites": [["Ba", "8c", 0.25, 0.25, 0.25], ["Lu", "4a", 0, 0, 0], ["Ta", "4b", 0.5, 0.5, 0.5], ["O", "24e", 0.2621, 0, 0]], "relaxed_in": "r²SCAN", "starting_structure": "a calculated one from the Materials Project"}, "values": {"infrared_active_lines": 4, "strongest_line_cm-1": 538, "its_intensity_km_per_mol": 4050, "total_intensity_km_per_mol": 11444, "highest_polar_longitudinal_frequency_cm-1": 693, "lines": [{"frequency_cm-1": -6, "symmetry": "T1g", "relative_intensity": null, "raman_active": false, "kinetic_energy": "O 100%"}, {"frequency_cm-1": 101, "symmetry": "T1u", "relative_intensity": 32, "raman_active": false, "kinetic_energy": "Ba 60%, O 19%"}, {"frequency_cm-1": 102, "symmetry": "T2g", "relative_intensity": null, "raman_active": true, "kinetic_energy": "Ba 99%"}, {"frequency_cm-1": 172, "symmetry": "T1u", "relative_intensity": 76, "raman_active": false, "kinetic_energy": "Lu 59%, O 36%"}, {"frequency_cm-1": 206, "symmetry": "T2u", "relative_intensity": null, "raman_active": false, "kinetic_energy": "O 100%"}, {"frequency_cm-1": 245, "symmetry": "T1u", "relative_intensity": 75, "raman_active": false, "kinetic_energy": "Ta 58%, O 33%"}, {"frequency_cm-1": 388, "symmetry": "T2g", "relative_intensity": null, "raman_active": true, "kinetic_energy": "O 99%"}, {"frequency_cm-1": 538, "symmetry": "T1u", "relative_intensity": 100, "raman_active": false, "kinetic_energy": "O 99%", "motion": "stretches Ta–O"}, {"frequency_cm-1": 584, "symmetry": "Eg", "relative_intensity": null, "raman_active": true, "kinetic_energy": "O 100%", "motion": "stretches Ta–O"}, {"frequency_cm-1": 824, "symmetry": "A1g", "relative_intensity": null, "raman_active": true, "kinetic_energy": "O 100%", "motion": "stretches Ta–O"}]}, "ground_state": {"method": "r²SCAN", "program": "dft", "energy_above_hull_meV_per_atom": 0, "magnetic_order": "none"}, "notes_on_the_results": {"notes": ["The Born charges, as means over directions and each element's atoms, are 2.75 for Ba, 4.57 for Lu, 6.67 for Ta and −2.79 for O. A line's dipole needn't follow from the mean Born charges, since their principal values run from −4.46 to −1.95 for O. A flat surface's strongest phonon polariton, at which the permittivity is −1, lies at 659 cm⁻¹.", "The lowest vibration at Γ, at 6i cm⁻¹, is too near zero to tell whether the crystal would distort."]}, "run_times": {"this_property": ["r²SCAN DFPT Γ-point phonons, permittivity and Born charges with their ground state (10 atoms, 4×4×4 k-mesh, further k-points of its own for the field's response): 48 s on 4 vCPUs (Intel Xeon)."]}}